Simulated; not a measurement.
{"material": "Bi(0001) on MgO(110) (rock salt structure)", "family": "metal films on oxides and halides", "design": {"metal": "Bi(0001)", "substrate": "MgO(110)"}, "interface": "Bi(0001) on MgO(110) (rock salt structure)", "metal_structure": "α-arsenic", "model": "A clean film on a clean face, at 0 K. It is strained to a common cell with at least six of its atoms to a layer, and never to a smaller one or a multiple of that, even where the two lattices match, so it usually meets the face at many different sites. The work of adhesion is the work to part them, or twice the metal's surface energy if that is less. The contact angle follows from it by the Young–Dupré equation.", "method": "r²SCAN+rVV10 with PAW at 450 eV, in the DFT code. The learned potential PET-MAD searched for the face's reconstruction and the film's placing, and DFT relaxed the lowest that it found, with the ceramic's lower half held and the film's outer layers rigid. There is no dipole correction. Each material's crystal and surface energy, and an insulator's band edges, were calculated once beforehand, and aren't among this design's timed runs.", "check_against_measurements": {"summary": "The work of adhesion was compared with published wetting, mostly read at second hand (Harding 1970, Ogino 1973, Li 1992, Gladkikh 2015, and others). Nearly all is of liquid drops, whose works were divided by 0.78, the median ratio of the liquids' measured tensions to the calculated surface energies. On 46 pairs, changes were 0.73 J/m² off, against 0.84 for predicting none, but changes of substrate alone were no better than predicting none, and Fe, Co and Ni on silica came out about 1 J/m² too low. So the least change is supported only for a change of metal. A single contact angle, fitted to all pairs, does better, at 0.60. Pairs that reacted in the laboratory were left out, though some are allowed here, such as Ti on MgO. The angle was not scored, and the height and the barrier are unchecked. Three pairs that were found later, on Y₂O₃ and BaTiO₃, were missed by 0.4 to 0.6 J/m², and leave those figures nearly as they are. Only 16 of the listed crystals were compared, so the rest are unchecked, as are films of Sb, Bi and compounds.", "properties": {"work of adhesion": {"bar": "missed, with an error in a change of 0.73 J/m² where at most 0.45 was allowed, and 73% of signs right where 80% were needed", "least_change_taken_as_resolved": "0.8 J/m²"}}, "failed": {"a work of adhesion's change between two substrates": "an error in a change of 0.68 J/m², against a bar of 0.45 and 0.60 for predicting no change"}}, "warnings": ["There is no spin–orbit coupling, which weakens the bonds of metallic bismuth, and lowers the conduction edge of a compound of lead or bismuth."], "work_of_adhesion_J_per_m2": 0.56, "work_to_part_J_per_m2": 0.56, "work_to_part_before_sides_relax_J_per_m2": 0.6, "work_to_part_by_PET_MAD_J_per_m2": 0.32, "given_back_as_sides_relax_J_per_m2": {"film": 0.02, "ceramic": 0.02}, "contact_angle_degrees": 38, "metal_surface_energy_J_per_m2": 0.31, "ceramic_surface_energy_mean_of_both_faces_J_per_m2": 2.67, "first_layer_above_highest_ceramic_atom_angstrom": 2.61, "first_layer_to_nearest_ceramic_atom": {"Bi–O": {"least_angstrom": 2.63, "mean_angstrom": 3.04, "film_atoms": 8, "film_atoms_near_the_least": 4, "near_means_within_angstrom": 0.35}, "Bi–Mg": {"least_angstrom": 2.93, "mean_angstrom": 3.12, "film_atoms": 8, "film_atoms_near_the_least": 6, "near_means_within_angstrom": 0.35}}, "in_the_top_angstrom_of_a_cell_of_the_bare_face": "1 O and 1 Mg", "area_angstrom2": 136.9, "film_principal_strains": [0.0154, -0.0478], "angle_as_laid_between_film_shortest_in_plane_bond_and_face_shortest_repeat_degrees": 13.3, "k_mesh": [3, 2, 1], "electron_barrier_with_HSE06_edges_eV": 3.57, "ceramic_HSE06_gap_on_its_mesh_eV": 6.61, "barrier_range_over_the_middle_atoms_eV": 0.42, "barrier_definition": "The bulk's HSE06 conduction edge, lined up on the electrostatic potential at the slab's middle atoms, less the slab's r²SCAN+rVV10 Fermi level. The range is the span of those atoms' line-ups. That span is between single sites of a thin, relaxed slab, and isn't the mean's error. In 173 test designs the innermost atoms alone moved the mean by at most about 0.25 eV.", "bulk_HSE06_and_r2SCAN_edges_seconds_on_16_CPUs": 3, "crystals": ["Bi is indexed in R-3m, with a = 4.521 Å, c = 12.034 Å, as DFT relaxed it. It started from the Crystallography Open Database's entry 9009658, which PET-MAD relaxed first."], "structure_relaxed_by_PET_MAD": {"cell_angstrom": [[2.966, 8.39, 0.0], [-14.832, 4.195, 0.0], [0.0, 0.0, 31.153]], "elements": ["O", "O", "O", "O", "O", "O", "O", "O", "O", "O", "O", "Mg", "Mg", "Mg", "Mg", "Mg", "Mg", "Mg", "Mg", "Mg", "Mg", "Mg", "O", "O", "O", "O", "O", "O", "O", "O", "O", "O", "O", "Mg", "Mg", "Mg", "Mg", "Mg", "Mg", "Mg", "Mg", "Mg", "Mg", "Mg", "O", "O", "O", "O", "O", "O", "O", "O", "O", "O", "O", "Mg", "Mg", "Mg", "Mg", "Mg", "Mg", "Mg", "Mg", "Mg", "Mg", "Mg", "O", "O", "O", "O", "O", "O", "O", "O", "O", "O", "O", "Mg", "Mg", "Mg", "Mg", "Mg", "Mg", "Mg", "Mg", "Mg", "Mg", "Mg", "O", "O", "O", "O", "O", "O", "O", "O", "O", "O", "O", "Mg", "Mg", "Mg", "Mg", "Mg", "Mg", "Mg", "Mg", "Mg", "Mg", "Mg", "O", "O", "O", "O", "O", "O", "O", "O", "O", "O", "O", "Mg", "Mg", "Mg", "Mg", "Mg", "Mg", "Mg", "Mg", "Mg", "Mg", "Mg", "Bi", "Bi", "Bi", "Bi", "Bi", "Bi", "Bi", "Bi", "Bi", "Bi", "Bi", "Bi", "Bi", "Bi", "Bi", "Bi", "Bi", "Bi", "Bi", "Bi", "Bi", "Bi", "Bi", "Bi", "Bi", "Bi", "Bi", "Bi", "Bi", "Bi", "Bi", "Bi", "Bi", "Bi", "Bi", "Bi", "Bi", "Bi", "Bi", "Bi", "Bi", "Bi", "Bi", "Bi", "Bi", "Bi", "Bi", "Bi"], "positions_angstrom": [[-11.869, 6.295, 5.5], [-11.869, 10.49, 5.5], [-8.902, 6.295, 5.5], [-8.902, 10.49, 5.5], [-5.936, 6.295, 5.5], [-5.936, 10.49, 5.5], [-2.969, 6.295, 5.5], [-5.936, 2.1, 5.5], [-0.003, 2.1, 5.5], [-0.003, 6.295, 5.5], [-2.969, 2.1, 5.5], [-11.868, 4.195, 5.569], [-11.868, 8.39, 5.569], [-8.902, 4.195, 5.569], [-8.902, 8.39, 5.569], [-5.935, 4.195, 5.569], [-5.935, 8.39, 5.569], [-2.969, 4.195, 5.569], [-2.969, 8.39, 5.569], [2.964, 8.39, 5.569], [-0.002, 4.195, 5.569], [-0.002, 8.39, 5.569], [-10.384, 4.196, 6.916], [-10.384, 8.391, 6.916], [-7.418, 4.196, 6.916], [-7.418, 8.391, 6.916], [-4.452, 4.196, 6.916], [-4.452, 8.391, 6.916], [-1.485, 4.196, 6.916], [-1.485, 8.391, 6.916], [-13.351, 4.196, 6.916], [1.481, 4.196, 6.916], [1.481, 8.391, 6.916], [-10.384, 6.293, 6.87], [-10.384, 10.488, 6.87], [-7.417, 6.293, 6.87], [-7.417, 10.488, 6.87], [-4.451, 6.293, 6.87], [-4.451, 10.488, 6.87], [-1.484, 6.293, 6.87], [-4.451, 2.097, 6.87], [-13.35, 6.293, 6.87], [1.482, 6.293, 6.87], [-1.484, 2.097, 6.87], [-11.866, 6.293, 8.44], [-11.866, 10.488, 8.44], [-8.899, 6.293, 8.44], [-8.899, 10.488, 8.44], [-5.933, 6.293, 8.44], [-5.933, 10.488, 8.44], [-2.966, 6.293, 8.44], [-5.933, 2.098, 8.44], [0.0, 2.098, 8.44], [0.0, 6.293, 8.44], [-2.966, 2.098, 8.44], [-11.866, 4.195, 8.44], [-11.866, 8.39, 8.44], [-8.899, 4.195, 8.44], [-8.899, 8.39, 8.44], [-5.933, 4.195, 8.44], [-5.933, 8.39, 8.44], [-2.966, 4.195, 8.44], [-2.966, 8.39, 8.44], [0.0, 0.0, 8.44], [-0.0, 4.195, 8.44], [-0.0, 8.39, 8.44], [-10.379, 4.197, 9.895], [-10.375, 8.394, 9.895], [-7.42, 4.193, 9.892], [-7.416, 8.394, 9.898], [-4.456, 4.192, 9.888], [-4.455, 8.388, 9.888], [-1.484, 4.195, 9.878], [-1.488, 8.388, 9.88], [-13.342, 4.201, 9.882], [1.488, 4.198, 9.878], [1.486, 8.391, 9.88], [-10.385, 6.298, 9.888], [-10.387, 10.496, 9.888], [-7.413, 6.291, 9.889], [-7.416, 10.491, 9.885], [-4.443, 6.286, 9.887], [-7.411, 2.091, 9.89], [-1.48, 6.288, 9.888], [-4.444, 2.09, 9.89], [-13.353, 6.301, 9.883], [1.481, 6.295, 9.888], [-1.483, 2.098, 9.888], [-11.856, 6.31, 11.413], [-11.855, 10.498, 11.399], [-8.891, 6.302, 11.424], [-8.896, 10.498, 11.425], [-5.942, 6.285, 11.413], [-5.931, 10.487, 11.426], [-2.967, 6.279, 11.411], [-5.937, 2.09, 11.424], [0.002, 2.101, 11.406], [0.001, 6.296, 11.407], [-2.969, 2.093, 11.398], [-11.874, 4.211, 11.454], [-11.866, 8.41, 11.463], [-8.888, 4.2, 11.456], [-8.901, 8.4, 11.454], [-5.927, 4.176, 11.458], [-5.931, 8.379, 11.46], [-2.96, 4.182, 11.466], [-2.959, 8.376, 11.462], [2.964, 8.403, 11.459], [0.0, 4.2, 11.465], [0.001, 8.385, 11.465], [-10.377, 4.234, 12.818], [-10.364, 8.414, 12.846], [-7.417, 4.182, 12.834], [-7.424, 8.406, 12.85], [-4.46, 4.179, 12.826], [-4.459, 8.339, 12.808], [-1.481, 4.169, 12.8], [-1.491, 8.388, 12.802], [-13.336, 4.213, 12.806], [1.493, 4.233, 12.796], [1.488, 8.394, 12.806], [-10.385, 6.316, 12.779], [-10.404, 10.533, 12.787], [-7.402, 6.265, 12.786], [-7.414, 10.483, 12.762], [-4.449, 6.268, 12.767], [-4.443, 10.482, 12.792], [-1.475, 6.284, 12.784], [-4.425, 2.061, 12.788], [-13.356, 6.311, 12.765], [1.492, 6.303, 12.779], [-1.496, 2.092, 12.785], [-10.369, 15.284, 15.696], [-11.874, 11.085, 15.619], [-7.312, 12.03, 15.48], [-2.92, 13.151, 15.478], [-8.811, 7.89, 15.251], [-4.361, 9.096, 15.607], [-14.779, 14.416, 15.731], [-16.249, 10.2, 15.796], [-12.3, 13.555, 17.273], [-13.752, 9.376, 17.305], [-9.347, 10.269, 17.085], [-4.889, 11.594, 17.312], [-7.784, 14.551, 17.065], [-6.404, 7.331, 17.101], [-16.742, 12.717, 17.334], [-15.315, 16.91, 17.304], [-12.711, 16.337, 20.029], [-14.194, 12.142, 20.029], [-9.745, 13.191, 20.029], [-5.295, 14.24, 20.029], [-11.228, 8.996, 20.029], [-6.778, 10.044, 20.029], [-2.328, 11.093, 20.029], [-3.812, 6.898, 20.029], [-10.239, 15.638, 21.642], [-11.722, 11.443, 21.642], [-7.273, 12.492, 21.642], [-2.823, 13.54, 21.642], [-8.756, 8.296, 21.642], [-4.306, 9.345, 21.642], [-14.689, 14.589, 21.642], [-16.172, 10.394, 21.642], [-12.217, 13.89, 24.04], [-13.7, 9.695, 24.04], [-9.25, 10.744, 24.04], [-4.8, 11.792, 24.04], [-7.767, 14.939, 24.04], [-6.284, 7.597, 24.04], [-16.666, 12.841, 24.04], [-15.183, 17.036, 24.04], [-12.711, 16.337, 25.653], [-14.194, 12.142, 25.653], [-9.745, 13.191, 25.653], [-5.295, 14.24, 25.653], [-11.228, 8.996, 25.653], [-6.778, 10.044, 25.653], [-2.328, 11.093, 25.653], [-3.812, 6.898, 25.653]]}, "structure_relaxed_by_DFT": {"cell_angstrom": [[2.966, 8.39, 0.0], [-14.832, 4.195, 0.0], [0.0, 0.0, 31.153]], "elements": ["O", "O", "O", "O", "O", "O", "O", "O", "O", "O", "O", "Mg", "Mg", "Mg", "Mg", "Mg", "Mg", "Mg", "Mg", "Mg", "Mg", "Mg", "O", "O", "O", "O", "O", "O", "O", "O", "O", "O", "O", "Mg", "Mg", "Mg", "Mg", "Mg", "Mg", "Mg", "Mg", "Mg", "Mg", "Mg", "O", "O", "O", "O", "O", "O", "O", "O", "O", "O", "O", "Mg", "Mg", "Mg", "Mg", "Mg", "Mg", "Mg", "Mg", "Mg", "Mg", "Mg", "O", "O", "O", "O", "O", "O", "O", "O", "O", "O", "O", "Mg", "Mg", "Mg", "Mg", "Mg", "Mg", "Mg", "Mg", "Mg", "Mg", "Mg", "O", "O", "O", "O", "O", "O", "O", "O", "O", "O", "O", "Mg", "Mg", "Mg", "Mg", "Mg", "Mg", "Mg", "Mg", "Mg", "Mg", "Mg", "O", "O", "O", "O", "O", "O", "O", "O", "O", "O", "O", "Mg", "Mg", "Mg", "Mg", "Mg", "Mg", "Mg", "Mg", "Mg", "Mg", "Mg", "Bi", "Bi", "Bi", "Bi", "Bi", "Bi", "Bi", "Bi", "Bi", "Bi", "Bi", "Bi", "Bi", "Bi", "Bi", "Bi", "Bi", "Bi", "Bi", "Bi", "Bi", "Bi", "Bi", "Bi", "Bi", "Bi", "Bi", "Bi", "Bi", "Bi", "Bi", "Bi", "Bi", "Bi", "Bi", "Bi", "Bi", "Bi", "Bi", "Bi", "Bi", "Bi", "Bi", "Bi", "Bi", "Bi", "Bi", "Bi"], "positions_angstrom": [[-11.869, 6.295, 5.5], [-11.869, 10.49, 5.5], [-8.902, 6.295, 5.5], [-8.902, 10.49, 5.5], [-5.936, 6.295, 5.5], [-5.936, 10.49, 5.5], [-2.969, 6.295, 5.5], [-5.936, 2.1, 5.5], [-0.003, 2.1, 5.5], [-0.003, 6.295, 5.5], [-2.969, 2.1, 5.5], [-11.868, 4.195, 5.569], [-11.868, 8.39, 5.569], [-8.902, 4.195, 5.569], [-8.902, 8.39, 5.569], [-5.935, 4.195, 5.569], [-5.935, 8.39, 5.569], [-2.969, 4.195, 5.569], [-2.969, 8.39, 5.569], [2.964, 8.39, 5.569], [-0.002, 4.195, 5.569], [-0.002, 8.39, 5.569], [-10.384, 4.196, 6.916], [-10.384, 8.391, 6.916], [-7.418, 4.196, 6.916], [-7.418, 8.391, 6.916], [-4.452, 4.196, 6.916], [-4.452, 8.391, 6.916], [-1.485, 4.196, 6.916], [-1.485, 8.391, 6.916], [-13.351, 4.196, 6.916], [1.481, 4.196, 6.916], [1.481, 8.391, 6.916], [-10.384, 6.293, 6.87], [-10.384, 10.488, 6.87], [-7.417, 6.293, 6.87], [-7.417, 10.488, 6.87], [-4.451, 6.293, 6.87], [-4.451, 10.488, 6.87], [-1.484, 6.293, 6.87], [-4.451, 2.097, 6.87], [-13.35, 6.293, 6.87], [1.482, 6.293, 6.87], [-1.484, 2.097, 6.87], [-11.866, 6.293, 8.44], [-11.866, 10.488, 8.44], [-8.899, 6.293, 8.44], [-8.899, 10.488, 8.44], [-5.933, 6.293, 8.44], [-5.933, 10.488, 8.44], [-2.966, 6.293, 8.44], [-5.933, 2.098, 8.44], [0.0, 2.098, 8.44], [0.0, 6.293, 8.44], [-2.966, 2.098, 8.44], [-11.866, 4.195, 8.44], [-11.866, 8.39, 8.44], [-8.899, 4.195, 8.44], [-8.899, 8.39, 8.44], [-5.933, 4.195, 8.44], [-5.933, 8.39, 8.44], [-2.966, 4.195, 8.44], [-2.966, 8.39, 8.44], [0.0, 0.0, 8.44], [0.0, 4.195, 8.44], [0.0, 8.39, 8.44], [-10.38, 4.196, 9.902], [-10.377, 8.392, 9.901], [-7.422, 4.194, 9.898], [-7.417, 8.392, 9.906], [-4.458, 4.194, 9.896], [-4.457, 8.39, 9.897], [-1.484, 4.195, 9.886], [-1.489, 8.388, 9.885], [-13.342, 4.197, 9.892], [1.488, 4.194, 9.888], [1.485, 8.39, 9.891], [-10.386, 6.297, 9.876], [-10.391, 10.494, 9.877], [-7.413, 6.292, 9.878], [-7.416, 10.49, 9.873], [-4.445, 6.287, 9.878], [-7.411, 2.093, 9.877], [-1.481, 6.29, 9.876], [-4.444, 2.092, 9.882], [-13.357, 6.299, 9.872], [1.479, 6.295, 9.88], [-1.486, 2.098, 9.882], [-11.858, 6.303, 11.406], [-11.86, 10.491, 11.398], [-8.896, 6.302, 11.421], [-8.895, 10.493, 11.42], [-5.944, 6.288, 11.414], [-5.936, 10.486, 11.418], [-2.976, 6.282, 11.401], [-5.941, 2.095, 11.416], [-0.003, 2.093, 11.402], [0.003, 6.295, 11.399], [-2.97, 2.095, 11.397], [-11.877, 4.203, 11.437], [-11.874, 8.405, 11.447], [-8.894, 4.204, 11.436], [-8.904, 8.397, 11.434], [-5.929, 4.183, 11.444], [-5.931, 8.379, 11.446], [-2.962, 4.183, 11.458], [-2.963, 8.383, 11.446], [2.956, 8.393, 11.453], [-0.006, 4.196, 11.454], [0.001, 8.39, 11.456], [-10.38, 4.232, 12.814], [-10.366, 8.406, 12.84], [-7.427, 4.188, 12.826], [-7.43, 8.41, 12.849], [-4.468, 4.184, 12.83], [-4.462, 8.348, 12.816], [-1.482, 4.18, 12.806], [-1.496, 8.391, 12.796], [-13.337, 4.199, 12.815], [1.491, 4.216, 12.803], [1.486, 8.389, 12.826], [-10.392, 6.323, 12.762], [-10.402, 10.514, 12.768], [-7.407, 6.263, 12.774], [-7.414, 10.476, 12.747], [-4.444, 6.273, 12.762], [-4.446, 10.506, 12.762], [-1.48, 6.301, 12.743], [-4.431, 2.065, 12.776], [-13.358, 6.279, 12.735], [1.481, 6.291, 12.772], [-1.495, 2.106, 12.78], [-10.306, 15.512, 15.553], [-11.825, 11.337, 15.417], [-7.294, 12.212, 15.405], [-2.9, 13.225, 15.361], [-8.809, 8.004, 15.188], [-4.384, 9.12, 15.497], [-14.791, 14.374, 15.576], [-16.263, 10.171, 15.659], [-12.26, 13.757, 17.149], [-13.692, 9.61, 17.166], [-9.352, 10.441, 16.967], [-4.848, 11.646, 17.198], [-7.784, 14.724, 17.058], [-6.403, 7.387, 17.049], [-16.754, 12.704, 17.2], [-15.316, 16.877, 17.165], [-12.7, 16.281, 19.643], [-14.183, 12.086, 19.643], [-9.733, 13.134, 19.643], [-5.283, 14.183, 19.643], [-11.216, 8.939, 19.643], [-6.767, 9.988, 19.643], [-2.317, 11.037, 19.643], [-3.8, 6.842, 19.643], [-10.227, 15.582, 21.256], [-11.711, 11.386, 21.256], [-7.261, 12.435, 21.256], [-2.811, 13.484, 21.256], [-8.744, 8.24, 21.256], [-4.294, 9.289, 21.256], [-14.677, 14.533, 21.256], [-16.16, 10.338, 21.256], [-12.205, 13.834, 23.654], [-13.688, 9.638, 23.654], [-9.239, 10.687, 23.654], [-4.789, 11.736, 23.654], [-7.755, 14.882, 23.654], [-6.272, 7.541, 23.654], [-16.655, 12.785, 23.654], [-15.172, 16.98, 23.654], [-12.7, 16.281, 25.267], [-14.183, 12.086, 25.267], [-9.733, 13.134, 25.267], [-5.283, 14.183, 25.267], [-11.216, 8.939, 25.267], [-6.767, 9.988, 25.267], [-2.317, 11.037, 25.267], [-3.8, 6.842, 25.267]]}, "run_times": ["search of a film's placings with PET-MAD (180 atoms): 135 s on 16 vCPUs (AMD EPYC).", "r²SCAN+rVV10 relaxation of a slab, 5 runs (48 to 180 atoms): 59 to 966 s each on 16 vCPUs (AMD EPYC).", "r²SCAN+rVV10 levels of a slab (180 atoms): 135 s on 16 vCPUs (AMD EPYC)."]}